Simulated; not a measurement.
{"formula": "BaAu2Al", "space_group": "Pnma", "property": "surface energy and work function", "of": {"face": "(1 0 1)", "termination": "Ba, with Au at 0.16 Å beneath it as cut"}, "method": {"name": "r²SCAN on a slab", "program": "dft", "known_error": "In our r²SCAN tests, work functions were 0.2 eV too low on average and up to 0.7 (37 faces of 16 crystals), and five elements' mean surface energies within 21% of measurement; compounds' are untested."}, "notes": ["The surface stress is rough: in our test on one face of a metal, it went from 0.8 to 1.9 N/m with the mesh and the thickness.", "The cut breaks 19.1 Ba–Au (3.30 to 3.65 Å), 6.4 Au–Au (2.98 Å) and 3.2 Au–Al (2.64 Å) bonds per nm², for the two new faces together.", "The slab is bare and stoichiometric. A learned potential (PET-OMat) chose its cut and starting positions, from which r²SCAN relaxed it. A reconstruction may have been missed, and no other thickness was tried.", "The values leave out spin–orbit coupling."], "structure": {"cell": {"a": 7.766, "b": 4.652, "c": 11.054}, "sites": [["Ba", "4c", 0.1462, 0.25, 0.129], ["Au", "4c", 0.1592, 0.25, 0.7992], ["Au", "4c", 0.1829, 0.25, 0.4266], ["Al", "4c", 0.4714, 0.25, 0.894]], "relaxed_in": "r²SCAN", "starting_structure": "a guess, made by putting other elements into another crystal's structure, and relaxing or resizing it with learned potentials", "slab": {"atoms": 32, "thickness_A": 12.7, "surface_cell": {"a": 4.65, "b": 13.51, "gamma": 90.0}}}, "values": {"surface_energy_J_per_m2": 0.77, "work_function_eV": 2.73, "tensile_surface_stress_averaged_over_directions_N_per_m": 0.5, "outer_atoms_move_out_from_slab_middle_A": {"Ba": -0.2}}, "ground_state": {"method": "r²SCAN", "program": "dft", "energy_above_hull_meV_per_atom": 2, "magnetic_order": "none"}, "notes_on_the_results": {"notes": ["Another cut of this face gives 0.78 J/m²."]}, "run_times": {"this_property": ["The learned potential PET-OMat, first guess at the structure, which DFT may not use (16 atoms): 7 s on 4 vCPUs (Intel Xeon).", "The learned potential PET-OMat, screening and relaxations of candidate slabs, 3 runs (at most 112 atoms): from 40 s (1 face) to 4.4 min (15 faces) on 16 vCPUs, summing to 5.8 min.", "r²SCAN relaxation in a fixed cell, 5 runs (cell with vacuum): from 32 s (16 atoms, 40 k-points, 4 steps) to 2.3 min (32 atoms, 32 k-points, 5 steps) on 16 vCPUs (Intel Xeon), summing to 7.5 min.", "r²SCAN single point, 8 runs: from 25 s (16 atoms, 84 k-points, cell with vacuum) to 1.7 min (32 atoms, 48 k-points, cell with vacuum) on 16 vCPUs, summing to 6.6 min.", "Together these used 5.3 vCPU-hours.", "These runs were for 5 cuts of its faces together."]}}